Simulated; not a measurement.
{"material": "amorphous Ge₀.₆Zr₀.₄O₂ on monolayer WS₂", "family": "amorphous insulators on monolayer channels", "design": {"channel": "WS2", "host": "Ge", "guest": "Zr", "share": 0.4, "nitrogen": 0}, "what": "one cell of amorphous Ge₀.₆Zr₀.₄O₂", "formula": "Zr14Ge21O70", "method": "Quenched from the melt with the learned potential PET-MAD, which also gave the vibrations, and relaxed with its cell in r²SCAN (our DFT code). The gap with vibrations is from one snapshot, so its difference from the gap at rest is noisy. A gap is at Γ. It passes over one filled level for every 20 anions, and up to as many empty ones that are spread over fewer than ten atoms. The optical permittivity is from r²SCAN in VASP.", "check_against_measurements": {"summary": "This method failed its check, against 20 barriers for holes by photoemission on MoS₂ and WS₂ of one or more layers. A change of insulator was 1.31 eV off (root mean square), where 0.5 was allowed and predicting no change gives 1.28. The values were 1.0 eV off, and the worst, one each of TiO₂ and ZnO, 2.5 eV. Three changes of channel on silica were 0.95 eV off, against 0.57. Six conduction edges by internal photoemission were from 0.4 eV too low to 1.4 eV too high. These figures are from before hydrogen was tethered to the anions in the melt. The channel's gap, which the barrier for electrons subtracts, is unchecked, as are the density, the permittivity and the bonds.", "properties": {}}, "caveats": ["By our own rule, a cell is partly crystallised if its cations' strongest Bragg peak is over half a perfect crystal's. Glassy ones have 0.15 to 0.4 of it, and some lie between.", "The hybrid's gaps of these glasses can miss those of real films by about 2 eV either way. Silica's is 9.9 eV against a measured 8.9 (Afanas'ev and Stesmans, 2000)."], "quench_ps": 14.1, "partly_crystallised": false, "density_g_cm3": 3.972, "optical_permittivity_zz": 2.949, "gap_ev": {"r2scan": 4.271, "hse06": 5.421, "dielectric_dependent_pbe0": 7.098, "dielectric_dependent_pbe0_with_vibrations": 6.701}, "cations": {"Ge": {"anions_around": 4.238, "median_bond_angstrom": 1.758}, "Zr": {"anions_around": 6.071, "median_bond_angstrom": 2.114}}, "largest_force_left_ev_angstrom": 0.072, "structure_from_learned_potential": {"lattice_angstrom": [[11.799, 0.0, 0.0], [0.0, 11.799, 0.0], [0.0, 0.0, 11.799]], "sites_fractional": [["O", 0.0239, 0.7709, 0.003], ["O", 0.1445, 0.9947, 0.0345], ["O", 0.5253, 0.31, 0.887], ["O", 0.5064, 0.0028, 0.3291], ["O", 0.1043, 0.5346, 0.4804], ["O", 0.4125, 0.2755, 0.2953], ["Ge", 0.475, 0.122, 0.6208], ["Ge", 0.6312, 0.2817, 0.7897], ["Zr", 0.9904, 0.6291, 0.3659], ["Ge", 0.3112, 0.2971, 0.1804], ["Ge", 0.6392, 0.7877, 0.0656], ["Ge", 0.7011, 0.8138, 0.8056], ["Ge", 0.1717, 0.0566, 0.1621], ["O", 0.9151, 0.9737, 0.1218], ["O", 0.9083, 0.4742, 0.6692], ["O", 0.8313, 0.675, 0.36], ["Ge", 0.5585, 0.5368, 0.5138], ["O", 0.927, 0.9113, 0.8169], ["O", 0.3222, 0.9627, 0.4682], ["Zr", 0.0872, 0.2789, 0.341], ["O", 0.7956, 0.3365, 0.507], ["O", 0.7119, 0.5496, 0.5463], ["Zr", 0.6266, 0.5326, 0.2137], ["Ge", 0.0396, 0.4214, 0.918], ["O", 0.8915, 0.1361, 0.6443], ["O", 0.0377, 0.5306, 0.0167], ["O", 0.9407, 0.1043, 0.9094], ["O", 0.3986, 0.7916, 0.6148], ["O", 0.7276, 0.4269, 0.2936], ["O", 0.4487, 0.5688, 0.2105], ["Zr", 0.8789, 0.1111, 0.2129], ["Ge", 0.9307, 0.24, 0.9731], ["O", 0.7338, 0.8115, 0.9519], ["Zr", 0.9583, 0.7984, 0.6882], ["O", 0.8444, 0.2153, 0.0892], ["O", 0.2225, 0.8701, 0.7522], ["O", 0.6902, 0.4033, 0.7306], ["O", 0.2981, 0.1435, 0.1675], ["Ge", 0.2491, 0.7364, 0.6842], ["O", 0.4073, 0.5763, 0.4674], ["O", 0.2812, 0.3967, 0.4627], ["O", 0.7311, 0.1881, 0.8406], ["O", 0.8515, 0.8751, 0.5308], ["Zr", 0.23, 0.9814, 0.6292], ["O", 0.551, 0.0092, 0.5674], ["O", 0.5381, 0.3924, 0.4752], ["O", 0.944, 0.6733, 0.5538], ["Ge", 0.6437, 0.9556, 0.2883], ["O", 0.5619, 0.2254, 0.6717], ["O", 0.2049, 0.7947, 0.5412], ["Ge", 0.4236, 0.6437, 0.3323], ["O", 0.653, 0.9091, 0.1492], ["O", 0.2123, 0.1739, 0.384], ["Zr", 0.9936, 0.9323, 0.9835], ["O", 0.0474, 0.9211, 0.6038], ["O", 0.7011, 0.9537, 0.7619], ["O", 0.0903, 0.6953, 0.7301], ["O", 0.5105, 0.5582, 0.6551], ["O", 0.5682, 0.7454, 0.8101], ["O", 0.0479, 0.8313, 0.3757], ["Ge", 0.0125, 0.158, 0.5637], ["O", 0.4498, 0.5307, 0.9478], ["O", 0.2336, 0.9631, 0.2646], ["O", 0.0387, 0.29, 0.5056], ["O", 0.6562, 0.8496, 0.3945], ["O", 0.073, 0.2924, 0.9938], ["Ge", 0.7794, 0.4332, 0.6185], ["Zr", 0.2296, 0.8227, 0.3809], ["Ge", 0.8393, 0.374, 0.3692], ["Zr", 0.5037, 0.8745, 0.4849], ["O", 0.2465, 0.5887, 0.6271], ["O", 0.908, 0.2525, 0.3167], ["Ge", 0.4934, 0.7014, 0.6903], ["Zr", 0.8282, 0.0644, 0.7793], ["O", 0.0617, 0.141, 0.2156], ["Ge", 0.4107, 0.3287, 0.4391], ["O", 0.1918, 0.3624, 0.2304], ["Ge", 0.255, 0.5471, 0.4812], ["O", 0.987, 0.0674, 0.4358], ["O", 0.595, 0.4157, 0.0975], ["O", 0.4946, 0.7758, 0.035], ["Ge", 0.9788, 0.9235, 0.4706], ["O", 0.6845, 0.6658, 0.1349], ["O", 0.1342, 0.1189, 0.6356], ["Ge", 0.4905, 0.3993, 0.998], ["O", 0.7437, 0.061, 0.2995], ["O", 0.2535, 0.6454, 0.3571], ["O", 0.3602, 0.072, 0.6932], ["O", 0.7936, 0.7398, 0.7127], ["O", 0.4184, 0.1878, 0.4917], ["O", 0.5829, 0.6136, 0.3795], ["Zr", 0.349, 0.0882, 0.3446], ["O", 0.0587, 0.659, 0.2145], ["O", 0.4102, 0.7908, 0.3492], ["O", 0.8991, 0.3641, 0.8949], ["Zr", 0.382, 0.6771, 0.9605], ["Zr", 0.7622, 0.7271, 0.503], ["Ge", 0.0912, 0.6578, 0.0699], ["O", 0.3651, 0.3403, 0.0538], ["O", 0.2373, 0.6728, 0.0422], ["O", 0.3559, 0.6886, 0.7897], ["O", 0.1072, 0.4571, 0.7931], ["O", 0.9585, 0.4598, 0.3452], ["O", 0.5981, 0.7526, 0.5751], ["Zr", 0.058, 0.5421, 0.6522]]}, "structure_after_r2scan": {"lattice_angstrom": [[11.93, 0.206, 0.286], [0.206, 11.809, -0.016], [0.286, -0.016, 11.65]], "sites_fractional": [["O", 0.0447, 0.7726, 0.0019], ["O", 0.1625, 0.0013, 0.0279], ["O", 0.52, 0.3023, 0.8976], ["O", 0.5105, 0.0094, 0.3244], ["O", 0.108, 0.5303, 0.4709], ["O", 0.4128, 0.2792, 0.2944], ["Ge", 0.4777, 0.1294, 0.6219], ["Ge", 0.625, 0.2822, 0.7916], ["Zr", 0.9944, 0.6231, 0.362], ["Ge", 0.3103, 0.3049, 0.1855], ["Ge", 0.6318, 0.7805, 0.069], ["Ge", 0.6809, 0.8148, 0.8051], ["Ge", 0.1845, 0.0615, 0.158], ["O", 0.9379, 0.9741, 0.1155], ["O", 0.8967, 0.4732, 0.6734], ["O", 0.8361, 0.6699, 0.3565], ["Ge", 0.5544, 0.5432, 0.5168], ["O", 0.9185, 0.9026, 0.8265], ["O", 0.3243, 0.9701, 0.4681], ["Zr", 0.0805, 0.2817, 0.3432], ["O", 0.7882, 0.3348, 0.5162], ["O", 0.7063, 0.5509, 0.5466], ["Zr", 0.6288, 0.5251, 0.2151], ["Ge", 0.0437, 0.4157, 0.9077], ["O", 0.8973, 0.1157, 0.6461], ["O", 0.0447, 0.5326, 0.9976], ["O", 0.9491, 0.1027, 0.9016], ["O", 0.4086, 0.8445, 0.627], ["O", 0.7307, 0.4208, 0.2948], ["O", 0.4533, 0.5606, 0.2196], ["Zr", 0.891, 0.107, 0.2146], ["Ge", 0.9416, 0.2365, 0.9703], ["O", 0.7197, 0.787, 0.9447], ["Zr", 0.9379, 0.792, 0.6911], ["O", 0.8567, 0.2124, 0.0918], ["O", 0.1961, 0.8663, 0.7706], ["O", 0.6786, 0.4088, 0.7401], ["O", 0.305, 0.1516, 0.1643], ["Ge", 0.2138, 0.7289, 0.7005], ["O", 0.4049, 0.5904, 0.4758], ["O", 0.2889, 0.4053, 0.4671], ["O", 0.729, 0.1908, 0.8371], ["O", 0.8459, 0.8688, 0.5223], ["Zr", 0.2529, 0.9707, 0.6476], ["O", 0.5608, 0.0225, 0.5591], ["O", 0.538, 0.3995, 0.4731], ["O", 0.9414, 0.6657, 0.5538], ["Ge", 0.6478, 0.9575, 0.2796], ["O", 0.555, 0.2358, 0.6731], ["O", 0.2204, 0.7977, 0.5558], ["Ge", 0.4287, 0.6493, 0.3354], ["O", 0.6526, 0.9084, 0.1392], ["O", 0.2125, 0.1822, 0.3829], ["Zr", 0.0183, 0.9331, 0.9727], ["O", 0.0351, 0.9007, 0.6071], ["O", 0.695, 0.9566, 0.7724], ["O", 0.0683, 0.6858, 0.7377], ["O", 0.5041, 0.5752, 0.6589], ["O", 0.5429, 0.7611, 0.8102], ["O", 0.0592, 0.8158, 0.3787], ["Ge", 0.0184, 0.1393, 0.5619], ["O", 0.4656, 0.5369, 0.9396], ["O", 0.2412, 0.9688, 0.2645], ["O", 0.0344, 0.2764, 0.5129], ["O", 0.659, 0.8507, 0.3859], ["O", 0.0812, 0.2875, 0.9832], ["Ge", 0.7703, 0.4371, 0.6251], ["Zr", 0.2373, 0.8312, 0.3887], ["Ge", 0.8358, 0.37, 0.3763], ["Zr", 0.5058, 0.89, 0.4809], ["O", 0.2281, 0.5883, 0.6287], ["O", 0.9067, 0.2463, 0.3234], ["Ge", 0.4775, 0.722, 0.683], ["Zr", 0.8262, 0.0591, 0.7872], ["O", 0.0699, 0.1448, 0.2144], ["Ge", 0.4161, 0.3337, 0.4395], ["O", 0.1873, 0.3688, 0.2373], ["Ge", 0.2556, 0.5536, 0.4809], ["O", 0.9941, 0.0519, 0.4323], ["O", 0.5962, 0.4132, 0.0958], ["O", 0.4885, 0.7715, 0.0474], ["Ge", 0.979, 0.9097, 0.4715], ["O", 0.6811, 0.6629, 0.142], ["O", 0.1404, 0.0934, 0.6241], ["Ge", 0.4908, 0.4055, 0.0014], ["O", 0.7498, 0.0553, 0.2896], ["O", 0.2582, 0.6552, 0.358], ["O", 0.3668, 0.0759, 0.7021], ["O", 0.7721, 0.7411, 0.704], ["O", 0.4168, 0.194, 0.4949], ["O", 0.5838, 0.6163, 0.3801], ["Zr", 0.3493, 0.096, 0.3447], ["O", 0.064, 0.6405, 0.2063], ["O", 0.4143, 0.7968, 0.3504], ["O", 0.9044, 0.3623, 0.8972], ["Zr", 0.3922, 0.6831, 0.949], ["Zr", 0.7548, 0.7273, 0.4965], ["Ge", 0.1021, 0.6498, 0.0608], ["O", 0.3606, 0.3659, 0.0619], ["O", 0.2474, 0.6611, 0.0301], ["O", 0.3421, 0.6959, 0.7779], ["O", 0.1037, 0.4436, 0.7739], ["O", 0.9568, 0.4509, 0.3565], ["O", 0.5886, 0.7569, 0.5669], ["Zr", 0.0454, 0.5339, 0.6419]]}, "run_times": ["r²SCAN and HSE06 on the channel in our DFT code, 2 runs (3 to 12 atoms): 22 to 28 s each on 16 vCPUs (AMD EPYC, Intel Xeon).", "melt, quench and vibrations of the glass with PET-MAD, 6 runs (105 atoms): 1,312 to 3,438 s each on 4 vCPUs (AMD EPYC, Intel Xeon).", "r²SCAN relaxation of the glass in our DFT code, 6 runs (105 atoms): 125 to 722 s each on 16 vCPUs (AMD EPYC, Intel Xeon).", "levels of the glass in our DFT code, once with HSE06 and twice with dielectric-dependent PBE0, 6 runs (105 atoms): 249 to 643 s each on 16 vCPUs (AMD EPYC, Intel Xeon).", "melt and quench of the film with PET-MAD, 16 runs (132 atoms): 806 to 3,617 s each on 4 vCPUs (AMD EPYC, Intel Xeon).", "relaxation of the sheet on the film with PET-MAD and D3, 16 runs (168 atoms): 382 to 946 s each on 4 vCPUs (AMD EPYC, Intel Xeon).", "r²SCAN+rVV10 relaxation of the stack in our DFT code, 16 runs (168 atoms): 64 to 128 s each on 16 vCPUs (AMD EPYC, Intel Xeon)."]}